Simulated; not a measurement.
{"formula": "W", "space_group": "Im-3m", "property": "the elastic constants, and the bulk, shear and Young's moduli", "method": {"name": "small strains, starting from the crystal as relaxed in optB86b-vdW", "program": "VASP 6.6.1", "run_in": "optB86b-vdW", "as_run": ["VASP strained the relaxed crystal, in optB86b-vdW."], "in_general": "The cell is strained slightly along each independent direction, its atoms are relaxed, and the elastic constants are read from the stresses, in the ground state's own method and magnetic order. The moduli are Hill's means for a dense polycrystal at 0 K. They say how a perfect crystal gives at first, and nothing of when it yields or breaks. Our DFT code, VASP or ABINIT gives the forces and stresses, and our own scripts fit the constants to them. Outside our DFT code they also relax the atoms, and they correct VASP's stress for its cutoff."}, "notes": ["VASP strained the relaxed crystal, in optB86b-vdW."], "structure": {"cell": {"a": 3.166}, "sites": [["W", "2a", 0, 0, 0]], "relaxed_in": "optB86b-vdW", "starting_structure": "a measured one from the Crystallography Open Database"}, "values": {"bulk_modulus_in_GPa": 319, "shear_modulus_in_GPa": 153, "Young's_modulus_in_GPa": 396}, "notes_on_the_results": {"notes": ["Elastic constants in GPa (atoms relaxed under strains of about 2%): C₁₁ = 536, C₁₂ = 210, C₄₄ = 147.", "A polycrystal, by Hill's mean: bulk modulus 319 GPa, shear modulus 153 GPa, Young's modulus 396 GPa, Poisson's ratio 0.29."]}, "run_times": {"this_calculation": ["The learned potential PET-OMat, finite-difference Hessian to precondition DFT's relaxation, 2 runs (1 atom): 1 s each on 4 vCPUs (AMD EPYC).", "VASP, optB86b-vdW relaxation in a fixed cell for the elastic constants, 2 runs (1 atom, 30×30×30 k-mesh, 1 step): 50 to 87 s each on 16 vCPUs (AMD EPYC).", "Together these used 37 vCPU-minutes."]}}